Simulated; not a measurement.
{"formula": "Rb2N2Se", "space_group": "C2/c", "property": "refractive index and optical absorption", "method": {"name": "r²SCAN+rVV10 by independent particles, moved to HSE06's gap, without excitons, local fields, phonons or spin–orbit coupling", "program": "dft", "known_error": "In our tests on 54 crystals with direct gaps over 1.2 eV, it missed the refractive index measured below the gap by 3% on average, while Abbe numbers were about a quarter too high, and absorption near the edge was often only half the measured."}, "notes": ["The onsets share the error of HSE06's gap. In our tests on 150 semiconductors to which it gave 1 to 4 eV, HSE06 missed the measured gap by 0.3 eV on average, and was up to about 1 eV too narrow in ionic ones.", "Coordinates of k are in the reciprocal axes of the conventional cell.", "The remaining notes are on the crystal's structure and ground state.", "The gap in r²SCAN+rVV10 is typically 20 to 30% too narrow, by our tests."], "caution": "Some of these results are doubtful; see the notes after them.", "values": {"refractive_index_at_long_wavelengths": 2.04, "electronic_permittivity": 4.15, "refractive_index_at_589_nm": 2.35, "refractive_index_at_589_nm_by_polarisation": {"at 19° from a": 2.33, "along b": 2.35, "at 39° from c": 2.36}, "birefringence_at_long_wavelengths": 0.031, "birefringence_at_589_nm": 0.024, "abbe_number": null, "onset_of_direct_absorption_at_1_per_μm_eV": 2.68, "onset_above_band_gap_eV": 0.18, "onset_of_direct_absorption_at_10_per_μm_eV": 2.75, "direct_absorption_at_589_nm_per_μm": 0, "efficiency_of_an_ideal_solar_cell_0.5_μm_thick_by_direct_absorption_percent": 8.2}, "structure": {"cell": {"a": 9.861, "b": 5.774, "c": 9.857, "beta": 110.06}, "sites": [["Rb", "8f", 0.1238, 0.2412, 0.1264], ["N", "8f", 0.2309, 0.3285, 0.52], ["Se", "4e", 0, 0.7425, 0.25]], "relaxed_in": "r²SCAN+rVV10", "starting_structure": "a calculated one from the Alexandria database"}, "ground_state": {"method": "r²SCAN+rVV10", "program": "dft", "energy_above_hull_meV_per_atom": 0, "magnetic_order": "none"}, "notes_on_the_results": {"notes": ["Every transition is moved up by 0.81 eV, which makes the least direct gap 2.65 eV, as in HSE06. The band gap in HSE06 is 2.51 eV, and without phonons nothing is absorbed between the two.", "The transition across r²SCAN+rVV10's least direct gap, at the zone-boundary point k = (1, 0, 0), is weak: its Kane energy 2|p|²/m is 0.48 eV, as a mean over polarisations. That is summed over the 2 transitions within about 0.03 eV of the lowest. The first transition at that point whose mean Kane energy is 1 eV or more lies 3.03 eV higher.", "Some polarisation reaches 1 per μm at 2.65 eV, and at 2.73 eV all of them do, a spread of 0.08 eV. The first polarisation lies at 54° from c and the last at 35° from c, 89° apart.", "Up to 10 eV, the mean ε₂, smoothed by 0.1 eV, has peaks of 12 at 3.0 eV, 4.1 at 6.6 eV and 3.9 at 8.6 eV.", "The mean index rises by 0.5650 from 656 to 486 nm, for an Abbe number of 2.4, which doesn't count, since the crystal absorbs at or near those wavelengths.", "Sunlight (AM1.5G) offers 6.1 mA/cm² above the band gap of 2.51 eV, of which a film 500 nm thick on a mirror, with no reflection at its front, absorbs 4.1 by direct transitions. With only the radiative loss of a perfect absorber with that gap, a film's efficiency would be 8.2%.", "Spin–orbit coupling, which is left out, narrows the band gap by 0.07 eV, and may move the onsets by as much."]}, "run_times": {"this_property": ["HSE06 single point with band energies (10 atoms, 32 k-points, bands at 1 k-point): 14 s on 16 vCPUs (Intel Xeon).", "r²SCAN+rVV10 single point with independent-particle optics (10 atoms, 64 k-points, 92 bands, k·p interpolation between the k-points): 60 s on 4 vCPUs (Intel Xeon).", "r²SCAN+rVV10 single point with independent-particle optics (10 atoms, 64 k-points, 1 k-point for the optics, 19 empty bands): 35 s on 4 vCPUs (Intel Xeon).", "Together these used 10 vCPU-minutes."]}}